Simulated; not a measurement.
{"material": "A free film of cubic (fluorite, Fm-3m) CeO2 with (110) faces, 8 layers of cations thick, at its crystal's own lattice, with 4 × (HF taken up) on each face of the cell", "series": ["A free film of cubic (fluorite, Fm-3m) CeO2 with (110) faces, 8 layers of cations thick, at its crystal's own lattice, with both faces ended alike. What changes is the ending.", "A free film of cubic (fluorite, Fm-3m) CeO2 with (110) faces, 8 layers of cations thick, at its crystal's own lattice, with n × (HF taken up) on each face of the cell. What changes is the number n."], "method": "Plane-wave PAW DFT in VASP 6.6.1, with static nuclei and a 600 eV cutoff, on a neutral periodic film of Ce16O32F8H8 with 14 Å of vacuum and a dipole correction. It was cut from the crystal's r²SCAN+rVV10 structure (indexed on a cell of 5.427, 5.427 and 5.427 Å at 90.0°, 90.0° and 90.0°), with a face of 5.427 × 7.675 Å at 90.0°. Energies are on a 2×1 k-mesh that is shifted off Γ. Levels are on a 2×2 one with Γ, which can miss a band's edge, and so are HSE06's energies, as differences from r²SCAN+rVV10's. One-shot HSE06 is HSE06's energy and levels on r²SCAN+rVV10's orbitals, without self-consistency. There is no vibrational energy, substrate or electrode. The learned potential PET-MAD, with an electrostatic term of ours, relaxed 1022 arrangements of a face on 2 cuts of the crystal, with the inside held, and then 64 whole films. With its steps, r²SCAN+rVV10 relaxed 8 structures, and this is the lowest that keeps the phase. The others ended +0.04, +0.04, +0.04, +0.04, +0.20, +0.21 and +0.21 eV from it. No larger cell was searched, and no other phase unless the film fell into it. Every atom was free, with no symmetry. The other functionals' values are single points on that structure and on its crystal's. By our own marks, a film keeps its phase if at most a twentieth of its middle layers' bonds break, as few are new, and as vectors they lie within 0.35 Å of the crystal's on average. A bond that moves by over 1.2 Å counts as broken.", "known_errors": ["We have no measured energy for this sort of ending.", "The crystals' ionisation energies in HSE06, one-shot or self-consistent, against 9 from photoemission on oxides and GaN: 7% off on average (our mark is 10%), and 3 are too large in size; the changes between them are 71% off (mark 50%), and 24 of 27 go the right way. This missed our marks.", "A search with twice the effort, from another seed, found a lower form, by over 0.02 J/m², in 3 of 34 films with an ending or moved ions that keep their phase. The largest gain was 0.09 J/m², or 8% of their mean surface energy.", "The records give the forms so found, but a film with no such start may have missed as much.", "With hydrogen on the faces, the levels depend on which of several nearly tied arrangements is lowest. In 33 of our first 94 watered films with several forms, those within 0.1 eV of each other differed by over 0.5 eV in the vacuum's step, and by up to 1.9 eV, or 30% of an ionisation energy.", "In PBEsol, Quantum ESPRESSO's energies for each area differ from VASP's by 1.1% on average, in 82 of our bare films.", "On average over the 20 of our bare CeO2 films that had both, one-shot HSE06 differs from self-consistent HSE06 by 1.1% in the energy for each area, -0.05 eV (-0.7%) in the ionisation energy and +1.02 eV (+32.1%) in the gap."], "thickness_at_the_crystal's_density_nm": 1.53, "r²SCAN+rVV10_phase": "Of the 96 bonds that its middle has as cut, it has broken 0, and it has made 0 new. As vectors they lie 0.05 Å from the crystal's. The coordination there is 8.0. So it keeps its phase.", "energies": {"about": "The film's energy over that of its crystal and the gases, for the area of its two faces, so it's their mean. The cell takes up 8 HF, as free molecules at 0 K.", "surface_energy_J_per_m2": {"r²SCAN+rVV10": -0.96, "r²SCAN": -1.04, "PBEsol": -0.915, "LDA": -1.147, "one-shot HSE06": -0.95}, "the_compound's_usual_phase": "cubic (fluorite, Fm-3m)", "the_film's_energy_over_that_phase's_crystal_and_the_gases_meV_per_cation": {"r²SCAN+rVV10": -312.0, "r²SCAN": -337.8, "PBEsol": -297.2, "LDA": -372.8, "one-shot HSE06": -308.8}, "coverage": "9.60 × (HF taken up) per nm²", "energy_of_the_change_from_the_bare_film_eV": {"for": "each (HF taken up)", "r²SCAN+rVV10": -1.556, "r²SCAN": -1.467, "PBEsol": -1.344, "LDA": -1.617, "one-shot HSE06": -1.373, "methods_agree_on_the_sign": "yes"}}, "r²SCAN+rVV10_stress": {"about": "The film's stress beyond its crystal's, as the mean of its two faces. It's positive where a face would shrink, and x is along the cell's first axis.", "surface_stress_N_per_m": {"xx": 0.08, "yy": -0.52, "xy": -0.05}}, "levels_eV": {"the_top's_vacuum_over_the_bottom's": {"r²SCAN+rVV10": 0.01, "r²SCAN": 0.01, "PBEsol": 0.01, "LDA": 0.01}, "about_the_edges": "Against the vacuum beside each face. The film's own edges are its last filled and first empty levels, wherever in the film they lie. The crystal's edges are those of the bulk, placed by the mean potential at the middle layers' cations, so they leave out surface states and confinement.", "the_film's_own_edges": {"r²SCAN+rVV10": {"top": {"ionisation_energy": 7.67, "electron_affinity": 5.5}, "bottom": {"ionisation_energy": 7.66, "electron_affinity": 5.49}, "gap": 2.16}, "one-shot HSE06": {"top": {"ionisation_energy": 8.22, "electron_affinity": 3.71}, "bottom": {"ionisation_energy": 8.21, "electron_affinity": 3.7}, "gap": 4.51}}, "the_crystal's_edges": {"r²SCAN+rVV10": {"top": {"ionisation_energy": 7.67, "electron_affinity": 5.49}, "bottom": {"ionisation_energy": 7.66, "electron_affinity": 5.48}, "gap": 2.18}, "one-shot HSE06": {"top": {"ionisation_energy": 8.19, "electron_affinity": 3.76}, "bottom": {"ionisation_energy": 8.18, "electron_affinity": 3.75}, "gap": 4.44}}, "change_in_the_crystal's_ionisation_energy_from_the_bare_film_as_the_faces'_mean": {"r²SCAN+rVV10": 2.16, "one-shot HSE06": 2.15, "methods_agree_on_the_sign": "yes"}}, "r²SCAN+rVV10_structure": {"about": "Coordinations are Hoppe's effective ones, with their weighted bond lengths. An anion's charge is Bader's, with its hydrogens'. A face's anions are those down to 1.2 Å under its outer layer of cations.", "space_group_within_0.05_A": "P-1", "its_cut_leaves_two_like_faces": true, "the_crystal": {"coordination": 8.0, "bond_A": 2.35, "bader_charge_e": 2.38, "anions": ["8 O on 4 cations at 2.35 Å, -1.19 e"]}, "layers_of_cations_from_the_top": {"coordination": [7.0, 7.9, 8.0, 8.0, 8.0, 8.0, 7.9, 7.0], "bond_A": [2.291, 2.334, 2.351, 2.35, 2.35, 2.351, 2.334, 2.291], "bader_charge_e": [2.48, 2.41, 2.39, 2.39, 2.39, 2.39, 2.41, 2.48]}, "spacings_between_them_A": [1.957, 1.895, 1.932, 1.909, 1.932, 1.895, 1.956], "their_changes_from_the_crystal's_percent": [2.0, -1.2, 0.7, -0.5, 0.7, -1.2, 2.0], "each_face's_anions_and_any_foreign_ones_inside": {"top": ["2 F on 1 cation at 2.13 Å, -0.70 e", "2 F on 3 cations at 2.42 Å, -0.76 e", "2 O on 3 cations at 2.24 Å, -1.12 e", "2 OH2 on 1 cation at 2.57 Å, +0.04 e"], "bottom": ["2 F on 1 cation at 2.13 Å, -0.70 e", "2 F on 3 cations at 2.42 Å, -0.75 e", "2 O on 3 cations at 2.24 Å, -1.12 e", "2 OH2 on 1 cation at 2.57 Å, +0.04 e"]}, "cell_A": [[5.427, 0.0, 0.0], [0.0, 7.675, 0.0], [0.0, 0.0, 32.9]], "fractional_positions": {"H": "0.7829 0.7443 0.7873; 0.0263 0.7709 0.7627; 0.8751 0.0793 0.7604; 0.0282 0.2482 0.7598; 0.4731 0.0007 0.2403; 0.6283 0.1685 0.2391; 0.4735 0.4758 0.2374; 0.7162 0.5034 0.2127", "O": "0.8477 0.7956 0.7628; 0.8586 0.2046 0.7573; 0.7306 0.5002 0.7002; 0.7138 0.9959 0.6956; 0.2654 0.2483 0.6478; 0.2654 0.7500 0.6477; 0.7679 0.2520 0.6443; 0.7680 0.7450 0.6437; 0.2464 0.4988 0.5881; 0.2465 0.9988 0.5878; 0.7466 0.9991 0.5874; 0.7460 0.4982 0.5868; 0.2504 0.7485 0.5294; 0.2503 0.2489 0.5294; 0.7502 0.2481 0.5292; 0.7504 0.7492 0.5292; 0.7477 0.4981 0.4711; 0.7479 0.9992 0.4710; 0.2479 0.9984 0.4708; 0.2477 0.4987 0.4708; 0.7523 0.7490 0.4134; 0.7517 0.2483 0.4128; 0.2518 0.2485 0.4124; 0.2519 0.7485 0.4122; 0.7305 0.5023 0.3565; 0.7306 0.9954 0.3560; 0.2330 0.4973 0.3526; 0.2330 0.9990 0.3525; 0.7841 0.2514 0.3046; 0.7674 0.7473 0.3000; 0.6435 0.0432 0.2423; 0.6522 0.4512 0.2372", "F": "0.3352 0.7482 0.7619; 0.3349 0.2582 0.7613; 0.2366 0.9985 0.7055; 0.2469 0.5004 0.7041; 0.2511 0.7468 0.2962; 0.2614 0.2489 0.2949; 0.1669 0.9899 0.2393; 0.1648 0.4990 0.2385", "Ce": "0.5274 0.2509 0.7053; 0.5239 0.7485 0.7045; 0.0002 0.4986 0.6456; 0.0004 0.9991 0.6454; 0.5004 0.2489 0.5879; 0.5008 0.7485 0.5878; 0.9988 0.4985 0.5292; 0.9989 0.9988 0.5291; 0.4993 0.2485 0.4711; 0.4994 0.7487 0.4711; 0.9975 0.4988 0.4125; 0.9979 0.9984 0.4123; 0.4980 0.2483 0.3549; 0.4982 0.7488 0.3547; 0.9744 0.4989 0.2957; 0.9712 0.9966 0.2949"}}, "run_times": ["a crystal's r²SCAN+rVV10 relaxation in VASP, with steps from PET-MAD (12 atoms): 352 s on 16 vCPUs (AMD EPYC).", "a search of the faces with the learned potential PET-MAD, 6 runs (48 to 64 atoms): 314 to 678 s each on 16 vCPUs (AMD EPYC, Intel Xeon).", "a film's r²SCAN+rVV10 relaxation in VASP, with steps from PET-MAD, 12 runs (48 to 64 atoms): 397 to 2,261 s each on 16 vCPUs (AMD EPYC, Intel Xeon).", "relaxations with the learned potential PET-MAD, 3 runs (48 to 64 atoms): 38 to 69 s each on 8 vCPUs (AMD EPYC, Intel Xeon).", "a film's single points in VASP, in r²SCAN+rVV10, r²SCAN, PBEsol and the LDA, with Bader's charges by critic2, 2 runs (48 to 64 atoms): 1,208 to 1,624 s each on 16 vCPUs (AMD EPYC, Intel Xeon).", "a film's one-shot HSE06 single point in VASP, after one in r²SCAN+rVV10, 2 runs (48 to 64 atoms): 987 to 1,716 s each on 16 vCPUs (AMD EPYC).", "a crystal's single points in VASP, in r²SCAN+rVV10, r²SCAN, PBEsol and the LDA, with Bader's charges by critic2 (12 atoms): 156 s on 8 vCPUs (AMD EPYC).", "a crystal's one-shot HSE06 single point in VASP, after one in r²SCAN+rVV10, 2 runs (12 atoms): 147 to 158 s each on 8 vCPUs (AMD EPYC).", "a crystal's single points in VASP, in r²SCAN+rVV10, r²SCAN, PBEsol and the LDA, with Bader's charges by critic2 (12 atoms): 230 s on 16 vCPUs (AMD EPYC).", "a film's HSE06 single point in VASP, after one in r²SCAN+rVV10 (48 atoms): 6,214 s on 32 vCPUs (Intel Xeon).", "a crystal's HSE06 single point in VASP, after one in r²SCAN+rVV10 (12 atoms): 1,293 s on 16 vCPUs (AMD EPYC).", "a molecule's r²SCAN+rVV10 relaxation in VASP, and its single points in the other functionals (2 atoms): 496 s on 16 vCPUs (AMD EPYC)."]}